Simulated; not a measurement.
{"formula": "RbAg2PSe3S", "space_group": "Cm", "property": "Bader charges", "method": {"name": "r²SCAN+rVV10, with Bader's analysis of the density", "program": "our DFT code", "known_error": "In our tests on over 100 crystals, our DFT code's and VASP's mean charges of an element differed by 0.01 e in the median, and by about 0.3 e at most, in perchlorates, where our DFT code's match a calculation with all the electrons."}, "notes": ["A Bader charge is not an oxidation state: in a salt it's usually smaller, and in an alloy it also counts how the atoms share the space.", "Our own script averages the atoms' charges, and gives any maximum of the density on a bond between two like atoms of a non-metal or metalloid to those atoms.", "The remaining notes are on the crystal's structure and ground state.", "r²SCAN+rVV10 puts Cu's and Ag's filled d levels too high, so such a compound's gap is typically 0.6 to 1.1 eV too narrow, and can close."], "caution": "The crystal's structure or ground state is in some doubt; see the notes after the results.", "values": {"mean_charges_e": {"Rb": 0.8, "Ag": 0.36, "P": 0.8, "Se": -0.51, "S": -0.79}, "mean_basin_volumes_Å3": {"Rb": 25.1, "Ag": 23.0, "P": 13.8, "Se": 29.6, "S": 26.1}}, "structure": {"cell": {"a": 8.505, "b": 9.726, "c": 6.237, "beta": 129.24}, "sites": [["Rb", "2a", 0, 0, 0], ["Ag", "4b", 0.0597, 0.2513, 0.5911], ["P", "2a", 0.5379, 0, 0.0799], ["Se", "2a", 0.2264, 0, 0.6756], ["Se", "4b", 0.1946, 0.3118, 0.1011], ["S", "2a", 0.5324, 0, 0.4035]], "relaxed_in": "r²SCAN+rVV10", "starting_structure": "a calculated one from the Open Quantum Materials Database"}, "ground_state": {"method": "r²SCAN+rVV10", "program": "our DFT code", "energy_above_hull_meV_per_atom": 13, "magnetic_order": "none"}, "notes_on_the_results": {"notes": ["The remaining notes are on the crystal's structure and ground state.", "The crystal's relaxation moved far from the starting structure."]}, "run_times": {"this_property": ["Our DFT code, r²SCAN+rVV10 single point with Bader charges (8 atoms, 192 k-points): 61 s on 4 vCPUs (Intel Xeon)."]}}